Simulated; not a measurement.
{"formula": "CaLa2Zn4Si4", "space_group": "Immm", "property": "Bader charges", "method": {"name": "r²SCAN, with Bader's analysis of the density", "program": "our DFT code", "known_error": "In our tests on over 100 crystals, our DFT code's and VASP's mean charges of an element differed by 0.01 e in the median, and by about 0.3 e at most, in perchlorates, where our DFT code's match a calculation with all the electrons."}, "notes": ["Sites are numbered by element in the order of the structure's list, and are given only where an element's atoms differ by 0.05 e or more.", "A Bader charge is not an oxidation state: in a salt it's usually smaller, and in an alloy it also counts how the atoms share the space.", "Our own script averages the atoms' charges, and gives any maximum of the density on a bond between two like atoms of a non-metal or metalloid to those atoms.", "Electrons between the atoms, as in an electride, count as an atom's unless the density has a maximum there."], "structure": {"cell": {"a": 4.216, "b": 4.306, "c": 24.495}, "sites": [["Ca", "2a", 0, 0, 0], ["La", "4j", 0.5, 0, 0.1459], ["Zn", "4i", 0, 0, 0.2502], ["Zn", "4j", 0.5, 0, 0.4067], ["Si", "4i", 0, 0, 0.452], ["Si", "4j", 0.5, 0, 0.3076]], "relaxed_in": "r²SCAN", "starting_structure": "a calculated one from the Open Quantum Materials Database"}, "values": {"mean_charges_e": {"Ca": 1.39, "La": 1.45, "Zn": -0.2, "Si": -0.87}, "charges_of_unlike_sites_e": {"Zn1": 0.04, "Zn2": -0.44}, "mean_basin_volumes_Å3": {"Ca": 14.2, "La": 22.6, "Zn": 17.4, "Si": 23.3}}, "ground_state": {"method": "r²SCAN", "program": "our DFT code", "energy_above_hull_meV_per_atom": 19, "magnetic_order": "none"}, "run_times": {"this_property": ["Our DFT code, r²SCAN single point with Bader charges (11 atoms, 400 k-points): 49 s on 4 vCPUs (AMD EPYC)."]}}